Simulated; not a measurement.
{"formula": "K3Tl3MnBr8", "space_group": "R-3m", "property": "refractive index and optical absorption", "method": {"name": "r²SCAN+U+rVV10 by independent particles, moved to HSE06's gap, without excitons, local fields, phonons or spin–orbit coupling", "program": "dft", "known_error": "We have no test on magnets, and in our tests on 54 other crystals with direct gaps over 1.2 eV, it missed the refractive index measured below the gap by 3% on average."}, "notes": ["In a magnet one shift for all transitions is crude, and those within an ion's own shell, which colour many such crystals, are missing. If p, d or f levels of Tl form a band edge, spin–orbit coupling mixes them, which can shrink the spread between polarisations.", "Spin–orbit coupling, which is left out, narrows the band gap by an estimated 0.28 eV, and may move the onsets by as much.", "The onsets share the error of HSE06's gap. In our tests on 44 magnetic insulators of 3d metals, HSE06 missed the measured gap, mostly an edge of absorption, by 0.7 eV on average, and was usually too wide.", "Coordinates of k are in the reciprocal axes of the conventional cell.", "The remaining notes are on the crystal's structure and ground state.", "In our tests on five chlorides and bromides, the gap in r²SCAN with a U was up to 1.5 eV too narrow.", "With spin–orbit coupling a gap in r²SCAN+U+rVV10 is usually too narrow, so it needn't be nearer the real one than the gap without.", "r²SCAN+U+rVV10 can choose the wrong magnetic order, or give one to a crystal that really has none."], "caution": "The crystal's structure or ground state is in some doubt; see the notes after the results.", "structure": {"cell": {"a": 9.133, "c": 22.776}, "sites": [["K", "9d", 0.5, 0, 0.5], ["Tl", "9e", 0.5, 0, 0], ["Mn", "3b", 0, 0, 0.5], ["Br", "6c", 0, 0, 0.2473], ["Br", "18h", 0.1416, 0.8584, 0.5693]], "relaxed_in": "r²SCAN+U+rVV10 (U = 1.7 eV on Mn)", "starting_structure": "a calculated one from the Alexandria database"}, "values": {"refractive_index_at_long_wavelengths": 1.84, "electronic_permittivity": 3.4, "refractive_index_at_589_nm": 1.9, "refractive_index_at_589_nm_by_polarisation": {"across c": 1.88, "along c": 1.94}, "birefringence_at_long_wavelengths": 0.051, "birefringence_at_589_nm": 0.061, "abbe_number": 22, "onset_of_direct_absorption_at_1_per_μm_eV": 4.45, "onset_above_band_gap_eV": 0.15, "onset_of_direct_absorption_at_10_per_μm_eV": 4.77, "direct_absorption_at_589_nm_per_μm": 0, "efficiency_of_an_ideal_solar_cell_0.5_μm_thick_by_direct_absorption_percent": 0.0}, "ground_state": {"method": "r²SCAN+U+rVV10", "program": "dft", "energy_above_hull_meV_per_atom": 41, "magnetic_order": "ferromagnetic", "kind_of_order_is_decided_in_this_method": false}, "notes_on_the_results": {"notes": ["Every transition is moved up by 0.48 eV, which makes the least direct gap 4.31 eV, as in HSE06. That is also its band gap, to within 0.02 eV.", "The transition across r²SCAN+U+rVV10's least direct gap, at the zone-boundary point k = (0, 0, 1.5), is allowed: its Kane energy 2|p|²/m is 3.38 eV, as a mean over polarisations (0.00 across c and 10 along c). That is summed over the 2 transitions within about 0.03 eV of the lowest.", "Some polarisation reaches 1 per μm at 4.33 eV, and at 4.59 eV all of them do, a spread of 0.26 eV. By axis, it is first reached at 4.59 eV across c and 4.33 eV along c.", "Up to 11 eV, the mean ε₂, smoothed by 0.1 eV, has peaks of 6.0 at 6.5 eV, 4.2 at 7.4 eV and 3.4 at 9.0 eV.", "The remaining notes are on the crystal's structure and ground state.", "The magnetic order is undecided, since the lowest states are too close to rank with confidence. The spins lie 9.1 Å or more apart and hardly couple, so they would be paramagnetic at all but the lowest temperatures."]}, "run_times": {"this_property": ["HSE06 single point with band energies (15 atoms, 2×2×2 k-mesh, bands at 3 k-points, spin-polarised): 40 s on 16 vCPUs (Intel Xeon).", "PBEsol+U single point (15 atoms, 9 k-points, spin-polarised): 13 s on 4 vCPUs (Intel Xeon).", "HSE06 single point (15 atoms, 2×2×2 k-mesh, spin-polarised): 21 s on 16 vCPUs (Intel Xeon).", "r²SCAN+U+rVV10 single point with independent-particle optics (15 atoms, 4×4×4 k-mesh, 169 bands, k·p interpolation between the k-points, spin-polarised): 95 s on 16 vCPUs (Intel Xeon).", "r²SCAN+U+rVV10 single point with independent-particle optics (15 atoms, 4×4×4 k-mesh, 1 k-point for the optics, 48 empty bands, spin-polarised): 53 s on 16 vCPUs (Intel Xeon).", "Together these used 57 vCPU-minutes."]}}